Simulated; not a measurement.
{"material": "HfGa₂ on β-Ga₂O₃(100)", "family": "contacts to zinc oxide and gallium oxide", "design": {"semiconductor": "beta-Ga2O3", "face": "(100)", "contact": "HfGa2"}, "name": "HfGa₂ on β-Ga₂O₃(100)", "semiconductor": "beta-Ga2O3", "semiconductor_face": "(100)", "contact": "HfGa2", "contact_structure": "relaxed from COD 1522868", "contact_space_group": "I4_1/amd", "spin": "none, so any magnetic order is left out", "terminating_element": null, "segregated_element": null, "method": "Periodic cells of alternating semiconductor and contact, each with two interfaces and its own orientation of the contact, which takes the strain. The learned potential PET-MAD chose each cell's endings and arrangement. The DFT code then relaxed all but the semiconductor's middle in r²SCAN (PAW, 480 eV). A barrier joins r²SCAN's Fermi level to the bulk's HSE06 band edges through the electrostatic potential in that middle. It and the interface energy are means of the cell's two interfaces. The interface energy is against the bulk semiconductor and the strained contact, whose strain energy is the learned potential's, at the chemical potentials given, which are in the middle of any range that is left free, and against the pure element for any added atoms. That with no reservoir has each cell at the potentials that favour it least, of those that the two crystals allow. A relaxation has settled once its forces are under 0.12 eV/Å and the next step promises under 0.03 eV, or once they are under 0.35 eV/Å and two steps have gained under 0.03 eV.", "check_against_measurements": {"summary": "This method failed its comparison with measurements on such contacts. Against published electron barriers of 28 contacts on ZnO and β-Ga₂O₃, it was 0.57 eV off (root mean square), and 0.28 eV too low on average. The difference between two contacts was 0.75 eV off, which is worse than the 0.25 eV of predicting none, as it makes barriers vary with the metal far more than measured ones do. Compounds and interface energies are unchecked. That comparison came before the search was made to favour stoichiometric faces, and a rerun of most of its cases was still worse than predicting none. The calculated gaps of ZnO and β-Ga₂O₃ are only 2.50 and 4.19 eV, against a measured 3.35 (as quoted in Allen's thesis, University of Canterbury, 2008) and 4.88 (as quoted by Mock et al., Physical Review B 96, 245205, 2017), so hole barriers are probably too low. So these values are this method's, and aren't known to be a real contact's.", "properties": {}}, "notes": ["every interface is clean and at 0 K; the search lets the outer 3 to 4 Å of each crystal mix, which for a reactive metal can take up most or all of the contact, as that may be only 11 Å thick", "the search is short and can miss the lowest arrangement, and the barriers have no image lowering or band bending", "the k-mesh is shifted to leave out the zone's centre, so states at a band's very edge aren't sampled; a negative barrier means that the Fermi level lies in the band, and its size is rough", "in choosing the cells, any more or less O than a stoichiometric face has was priced at whichever end of the semiconductor's range of chemical potentials favours it least"], "caution": "Some of these results are doubtful; see the notes after them.", "electron_barrier_eV": -0.01, "hole_barrier_eV": 4.2, "hse06_band_gap_eV": 4.19, "interface_energy_J_per_m2": -0.86, "interface_energy_with_no_reservoir_J_per_m2": -0.09, "values_are": "means over the cells", "cells_without_a_result": 0, "barrier_standard_error_eV": 0.27, "barrier_standard_error_is": "from the 0.27 eV by which such a contact's cells usually scatter", "chemical_potentials_against_the_elements_eV": {"Ga": -0.38, "O": -3.23, "Hf": -0.75}, "cells": [{"contact_face": "(001)", "contact_strains_percent": [6.6, 1.9], "area_angstrom2": 35.3, "formula": "Ga59Hf16O54", "electron_barrier_eV": -0.01, "hole_barrier_eV": 4.2, "interface_energy_J_per_m2": -0.86, "k_mesh": [6, 4, 1], "largest_force_eV_per_angstrom": 0.096, "relaxation_settled": true, "thickest_mixed_layer_angstrom": 2.3, "contact_atoms": 43, "contact_atoms_over_3.6_angstrom_from_the_semiconductors": 30, "structure_from_the_learned_potential": {"lattice_angstrom": [[0.0, 5.808, 0.0], [-6.077, 0.0, 0.0], [-1.186, -1.679, 49.531]], "species": ["Ga", "Hf", "Ga", "Hf", "Ga", "O", "O", "Hf", "O", "Hf", "O", "Ga", "O", "Ga", "Ga", "O", "O", "O", "O", "Ga", "Ga", "Ga", "Ga", "O", "O", "O", "O", "O", "O", "O", "O", "Ga", "Ga", "Ga", "Ga", "O", "O", "O", "O", "Ga", "Ga", "Ga", "Ga", "O", "O", "O", "O", "O", "O", "O", "O", "Ga", "Ga", "Ga", "Ga", "O", "O", "O", "O", "Ga", "Ga", "Ga", "Ga", "O", "O", "O", "O", "O", "O", "O", "O", "Ga", "Ga", "Ga", "Ga", "O", "O", "O", "O", "Ga", "Ga", "Ga", "Ga", "O", "O", "O", "O", "O", "O", "Hf", "O", "O", "Hf", "Ga", "O", "Ga", "Ga", "Hf", "Ga", "Ga", "Hf", "Ga", "Ga", "Ga", "Ga", "Hf", "Hf", "Ga", "Ga", "Ga", "Ga", "Hf", "Hf", "Ga", "Ga", "Ga", "Ga", "Hf", "Hf", "Ga", "Ga", "Ga", "Ga", "Hf", "Hf", "Ga", "Ga", "Ga", "Ga"], "cartesian_positions_angstrom": [[-0.268, 2.738, -15.414], [-0.551, 5.73, -15.432], [-3.413, 5.545, -15.032], [-3.036, 2.643, -14.958], [-5.16, 4.013, -13.436], [-0.102, 5.648, -13.412], [-2.402, 2.682, -13.021], [-0.579, 1.672, -12.711], [-4.651, 1.451, -11.267], [-3.12, 2.746, -11.071], [-1.725, 1.164, -11.118], [-0.208, 3.583, -10.841], [-4.474, 4.341, -10.903], [-1.575, 5.46, -9.986], [-4.591, 0.126, -9.95], [-3.012, 2.851, -8.992], [-6.04, 2.923, -8.981], [-0.042, 0.153, -8.97], [-3.062, 0.116, -8.961], [-1.479, 2.877, -7.893], [-4.54, 2.926, -7.876], [-0.006, 5.739, -7.045], [-3.038, 5.743, -7.034], [-1.526, 4.512, -7.065], [-4.553, 4.53, -7.02], [-4.552, 1.355, -6.898], [-1.517, 1.337, -6.884], [-3.035, 0.148, -5.074], [0.0, 0.144, -5.08], [-3.038, 2.77, -4.931], [0.0, 2.77, -4.931], [-1.519, 1.561, -4.864], [-4.557, 1.561, -4.864], [-3.038, 4.38, -4.054], [0.0, 4.38, -4.054], [-1.519, 4.423, -3.02], [-4.557, 4.423, -3.02], [-1.519, 1.426, -2.931], [-4.557, 1.426, -2.931], [0.0, 1.469, -1.897], [-3.038, 1.469, -1.897], [-1.519, 4.288, -1.087], [-4.557, 4.288, -1.087], [0.0, 3.079, -1.02], [-3.038, 3.079, -1.02], [0.0, 5.69, -0.913], [-3.038, 5.69, -0.913], [-1.519, 4.504, 0.913], [-4.557, 4.504, 0.913], [-1.519, 1.308, 1.02], [-4.557, 1.308, 1.02], [0.0, 0.099, 1.087], [-3.038, 0.099, 1.087], [-1.519, 2.918, 1.897], [-4.557, 2.918, 1.897], [0.0, 2.961, 2.931], [-3.038, 2.961, 2.931], [0.0, 5.772, 3.02], [-3.038, 5.772, 3.02], [-4.557, 0.006, 4.054], [-1.519, 0.006, 4.054], [0.0, 2.826, 4.864], [-3.038, 2.826, 4.864], [-4.557, 1.616, 4.931], [-1.519, 1.616, 4.931], [-4.562, 4.234, 5.066], [-1.514, 4.235, 5.071], [-3.046, 3.051, 6.9], [-6.068, 3.048, 6.927], [-3.046, 5.682, 6.991], [-6.072, 5.656, 7.032], [-1.532, 4.466, 7.018], [-4.548, 4.457, 7.023], [-3.049, 1.476, 7.872], [-6.061, 1.461, 7.885], [-1.523, 1.462, 8.93], [-4.55, 1.466, 8.988], [-1.562, 4.35, 8.966], [-4.52, 4.365, 8.997], [-0.011, 4.313, 9.89], [-3.029, 4.447, 10.051], [-1.547, 1.612, 10.828], [-4.516, 1.695, 10.912], [-0.018, 2.794, 10.958], [-3.009, 2.847, 10.984], [-0.08, 0.033, 10.977], [-2.981, 0.167, 11.132], [-4.642, 1.284, 12.831], [-1.446, 1.377, 12.936], [-6.047, 5.603, 12.968], [-1.574, 4.399, 13.382], [-4.533, 4.484, 13.434], [-3.106, 0.046, 13.399], [-0.99, 2.764, 14.129], [-3.017, 0.839, 15.225], [-6.025, 5.423, 16.251], [-0.056, 2.619, 16.349], [-2.473, 0.988, 17.028], [-1.787, 3.982, 17.752], [-5.011, 1.068, 18.162], [-4.602, 3.951, 18.238], [-2.922, 2.462, 19.845], [-0.26, 5.395, 19.9], [-0.165, 2.487, 19.976], [-2.979, 5.483, 19.882], [-1.628, 1.056, 21.863], [-4.571, 3.987, 21.789], [-1.584, 3.967, 22.2], [-4.663, 1.086, 22.133], [-0.068, 2.524, 23.944], [-3.127, 5.426, 23.958], [-3.142, 2.523, 24.272], [-0.054, 5.42, 24.262], [-4.628, 1.056, 26.133], [-1.618, 3.995, 26.097], [-4.64, 3.966, 26.167], [-1.574, 1.089, 26.133], [-3.095, 2.519, 27.998], [-0.1, 5.416, 28.001], [-0.08, 2.52, 28.293], [-3.116, 5.421, 28.315], [-4.601, 3.984, 30.07], [-1.636, 1.051, 30.101], [-4.711, 1.092, 30.417], [-1.528, 3.949, 30.482], [0.03, 2.522, 32.457], [-3.124, 5.514, 32.188], [-3.22, 2.521, 32.302], [0.061, 5.44, 32.452]]}, "structure_relaxed_in_r2scan": {"lattice_angstrom": [[0.0, 5.808, 0.0], [-6.077, 0.0, 0.0], [-1.094, -1.606, 49.245]], "species": ["Ga", "Hf", "Ga", "Hf", "Ga", "O", "O", "Hf", "O", "Hf", "O", "Ga", "O", "Ga", "Ga", "O", "O", "O", "O", "Ga", "Ga", "Ga", "Ga", "O", "O", "O", "O", "O", "O", "O", "O", "Ga", "Ga", "Ga", "Ga", "O", "O", "O", "O", "Ga", "Ga", "Ga", "Ga", "O", "O", "O", "O", "O", "O", "O", "O", "Ga", "Ga", "Ga", "Ga", "O", "O", "O", "O", "Ga", "Ga", "Ga", "Ga", "O", "O", "O", "O", "O", "O", "O", "O", "Ga", "Ga", "Ga", "Ga", "O", "O", "O", "O", "Ga", "Ga", "Ga", "Ga", "O", "O", "O", "O", "O", "O", "Hf", "O", "O", "Hf", "Ga", "O", "Ga", "Ga", "Hf", "Ga", "Ga", "Hf", "Ga", "Ga", "Ga", "Ga", "Hf", "Hf", "Ga", "Ga", "Ga", "Ga", "Hf", "Hf", "Ga", "Ga", "Ga", "Ga", "Hf", "Hf", "Ga", "Ga", "Ga", "Ga", "Hf", "Hf", "Ga", "Ga", "Ga", "Ga"], "cartesian_positions_angstrom": [[-0.283, 2.691, -15.391], [-0.666, 5.69, -15.402], [-3.452, 5.544, -15.026], [-2.99, 2.561, -14.926], [-5.086, 4.051, -13.62], [-0.118, 5.629, -13.37], [-2.393, 2.691, -12.98], [-0.583, 1.664, -12.704], [-4.683, 1.408, -11.25], [-3.191, 2.692, -11.102], [-1.764, 1.153, -11.107], [-0.224, 3.579, -10.844], [-4.483, 4.309, -10.884], [-1.555, 5.475, -9.97], [-4.586, 0.084, -9.939], [-3.021, 2.841, -8.983], [-6.055, 2.95, -8.936], [-0.022, 0.175, -8.927], [-3.059, 0.088, -8.936], [-1.497, 2.882, -7.894], [-4.544, 2.925, -7.88], [-0.002, 5.731, -7.037], [-3.038, 5.739, -7.026], [-1.528, 4.51, -7.019], [-4.549, 4.521, -6.976], [-4.546, 1.355, -6.866], [-1.523, 1.338, -6.86], [-3.036, 0.156, -5.037], [0.001, 0.153, -5.045], [-3.038, 2.77, -4.931], [0.0, 2.77, -4.931], [-1.519, 1.561, -4.864], [-4.557, 1.561, -4.864], [-3.038, 4.38, -4.054], [0.0, 4.38, -4.054], [-1.519, 4.423, -3.02], [-4.557, 4.423, -3.02], [-1.519, 1.426, -2.931], [-4.557, 1.426, -2.931], [0.0, 1.469, -1.897], [-3.038, 1.469, -1.897], [-1.519, 4.288, -1.087], [-4.557, 4.288, -1.087], [0.0, 3.079, -1.02], [-3.038, 3.079, -1.02], [0.0, 5.69, -0.913], [-3.038, 5.69, -0.913], [-1.519, 4.504, 0.913], [-4.557, 4.504, 0.913], [-1.519, 1.308, 1.02], [-4.557, 1.308, 1.02], [0.0, 0.099, 1.087], [-3.038, 0.099, 1.087], [-1.519, 2.918, 1.897], [-4.557, 2.918, 1.897], [0.0, 2.961, 2.931], [-3.038, 2.961, 2.931], [0.0, 5.772, 3.02], [-3.038, 5.772, 3.02], [-4.557, 0.006, 4.054], [-1.519, 0.006, 4.054], [0.0, 2.826, 4.864], [-3.038, 2.826, 4.864], [-4.557, 1.616, 4.931], [-1.519, 1.616, 4.931], [-4.556, 4.225, 5.036], [-1.517, 4.226, 5.039], [-3.042, 3.042, 6.88], [-6.068, 3.04, 6.893], [-3.04, 5.671, 6.957], [-6.069, 5.658, 6.973], [-1.522, 4.458, 7.028], [-4.549, 4.452, 7.034], [-3.043, 1.459, 7.88], [-6.061, 1.448, 7.882], [-1.514, 1.449, 8.904], [-4.551, 1.45, 8.945], [-1.541, 4.347, 8.952], [-4.536, 4.361, 8.977], [-0.009, 4.314, 9.937], [-3.029, 4.407, 10.035], [-1.533, 1.561, 10.847], [-4.517, 1.625, 10.921], [-0.006, 2.749, 10.913], [-3.012, 2.793, 10.912], [-0.066, 0.044, 10.99], [-2.998, 0.154, 11.055], [-4.608, 1.261, 12.826], [-1.468, 1.366, 12.895], [-6.013, 5.585, 13.077], [-1.572, 4.372, 13.254], [-4.494, 4.45, 13.338], [-3.077, 0.028, 13.415], [-1.007, 2.768, 14.1], [-3.078, 0.758, 15.242], [-6.116, 5.448, 16.134], [-0.198, 2.56, 16.362], [-2.542, 0.946, 17.058], [-1.761, 4.006, 17.732], [-5.161, 1.071, 18.042], [-4.629, 3.999, 18.148], [-3.011, 2.477, 19.781], [-0.273, 5.391, 19.868], [-0.216, 2.571, 19.878], [-3.06, 5.505, 19.84], [-1.624, 1.085, 21.773], [-4.58, 3.984, 21.719], [-1.553, 3.986, 22.08], [-4.661, 1.091, 22.002], [-0.057, 2.526, 23.8], [-3.127, 5.458, 23.835], [-3.133, 2.556, 24.121], [-0.04, 5.424, 24.128], [-4.593, 1.048, 25.975], [-1.637, 4.024, 25.962], [-4.683, 3.928, 25.989], [-1.557, 1.127, 25.968], [-3.104, 2.541, 27.843], [-0.096, 5.426, 27.828], [-0.085, 2.539, 28.138], [-3.1, 5.432, 28.143], [-4.623, 4.01, 29.886], [-1.604, 1.056, 29.934], [-4.705, 1.115, 30.181], [-1.521, 3.94, 30.289], [0.05, 2.559, 32.267], [-3.13, 5.508, 31.955], [-3.248, 2.555, 32.076], [0.112, 5.416, 32.252]]}}], "notes_on_the_results": {"notes": ["in cell 1 one or more of the contact's atoms have at least four O neighbours, as in their oxide, which the mixed layer's thickness can miss; the barrier is that of this reacted interface", "at electron barriers under 0.31 eV the Fermi level is inside r²SCAN's own conduction band, whose electrons may hold the barrier up", "in its cell the two crystals have mixed, so the interface isn't abrupt: the barrier there is that of the mixed layer found, and not of the contact's own crystal and face, and the interface energy includes the heat of that reaction, as far as this thin cell and short search let it go", "the search could add or remove atoms at the chemical potentials given, as if from a reservoir, and the interface energy includes what that gained; had the two crystals been their only source, with pure elements left over, the same cells would give −0.09 J/m², or less if those elements reacted in turn", "the valence edge is the highest level on the k-mesh, without spin–orbit coupling, so the gap and the hole barrier may be a little over this method's converged values"]}, "run_times": ["structure search with the learned potential PET-MAD (129 atoms): 764 s on 16 vCPUs (Intel Xeon).", "r²SCAN relaxation (129 atoms): 156 s on 16 vCPUs (AMD EPYC).", "r²SCAN single point (129 atoms): 1,769 s on 16 vCPUs (Intel Xeon)."]}